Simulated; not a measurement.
{"formula": "TlTmTe2", "space_group": "R-3m", "property": "large polarons", "method": {"name": "r²SCAN+rVV10, by Fröhlich's model and Feynman's solution of it, from the band masses, the Born charges and the vibrations at Γ, with the response to a field in r²SCAN", "program": "our DFT code", "known_error": "In our tests on six simple semiconductors and halides, the electrons' coupling lay within 20% of the value that follows from measurements in five (listed by Devreese, arXiv:cond-mat/0004497) and was half of it in CuCl (whose measured phonon we took from memory), and holes, edges of d or f bands and compounds of Pb, Bi or Po weren't tested; none of those tests used our PAW files with 4f in the core."}, "notes": ["Spin–orbit coupling is left out. Where an edge is made of the levels of Tl or Te, other than s levels, it can change that carrier's mass severalfold, and the other values change with the mass.", "With 4f held in the core, the band edges are those of the other electrons, and the real crystal may have a 4f level between them.", "Masses are in electron masses, at the polar phonons' energy from each band edge, and α is the Fröhlich coupling. The model leaves out short-range forces, which can trap a carrier whatever its α.", "Here k is in the reciprocal vectors of the cell that is given.", "The remaining notes are on the crystal's structure and ground state.", "Tm is calculated as trivalent, with its 4f electrons held in the core, so their moment and levels are left out. Its PAW file is pslibrary's, regenerated with an added f projector that was set by agreement with VASP.", "Tm's empty 4f level may really lie below the conduction band, and narrow the gap.", "Without spin–orbit coupling, a narrow gap in r²SCAN+rVV10 of a compound of Sb, Te, Hg or Tl can be too wide as well as too narrow.", "With spin–orbit coupling a gap in r²SCAN+rVV10 is usually too narrow, so it needn't be nearer the real one than the gap without.", "The ground state's values with spin–orbit coupling are our DFT code's without it, plus the changes that VASP finds in r²SCAN, since our DFT code can't add it with our PAW files that hold 4f electrons in the core."], "caution": "Some of these results are doubtful; see the notes after them.", "values": {"electron_frohlich_coupling": 1.46, "electron_polaron_binding_meV": 23, "electron_polaron_mass_m_e": 0.66, "hole_frohlich_coupling": 0.854, "hole_polaron_binding_meV": 14, "hole_polaron_mass_m_e": 0.24, "mean_longitudinal_polar_phonon_meV": 16}, "structure": {"cell": {"a": 4.355, "c": 24.28}, "sites": [["Tl", "3a", 0, 0, 0], ["Tm", "3b", 0, 0, 0.5], ["Te", "6c", 0, 0, 0.2373]], "relaxed_in": "r²SCAN+rVV10", "starting_structure": "a calculated one from the Materials Project"}, "ground_state": {"method": "r²SCAN+rVV10", "program": "our DFT code", "energy_above_hull_meV_per_atom": 0, "magnetic_order_without_4f_moments": "none"}, "notes_on_the_results": {"notes": ["ε∞ is 8.95 and ε₀ is 20.3, and 1/ε∞ − 1/ε₀, as a mean over directions, is 0.0625. The longitudinal polar modes that screen most lie between 9 and 20 meV.", "Electrons, at a point near k = (0, 0.45, 1.44): the conductivity mass is 0.46, and α uses ⟨√m⟩² = 0.60. Summed over the polar modes, α is 1.46, and with a mean phonon of 15 meV the length √(ħ/2mω) is 20.2 Å. The polaron is bound by 23.0 meV, and its mass is 0.66. With the band's anisotropy, the coupling is taken to add to the polaron's mass as α = 1.94 would in a round band. By direction and band, the masses run from about 0.20 to 1.8 or more, so one mass stands for them only roughly.", "Holes, at the zone-boundary point k = (0, 0, 1.5): the conductivity mass is 0.20, and α uses ⟨√m⟩² = 0.21. Summed over the polar modes, α is 0.85, and with a mean phonon of 16 meV the length √(ħ/2mω) is 34.1 Å. The polaron is bound by 13.5 meV, and its mass is 0.24.", "With so narrow a calculated gap, ε∞ and a light band's mass can be far off, and the polarons' values with them.", "The remaining notes are on the crystal's structure and ground state.", "The ground state's band edges weren't searched for again with spin–orbit coupling, so its gap with that may be too wide."]}, "run_times": {"this_property": ["Our DFT code, r²SCAN+rVV10 finite-difference Γ-point phonons with their ground state (4 atoms, 108 k-points): 51 s on 16 vCPUs (AMD EPYC).", "Our DFT code, r²SCAN DFPT permittivity and Born charges with their ground state (4 atoms, 108 k-points, 864-point k-mesh for the field's response in a reduced basis, 1,176-point k-mesh for the sum of the electric susceptibility): 1.9 min on 4 vCPUs (AMD EPYC).", "Our DFT code, r²SCAN+rVV10 single point with band energies, 3 runs (4 atoms, 196 k-points): from 6 s (bands at 1 k-point) to 10 s (bands at 197 k-points) on 4 vCPUs (AMD EPYC), summing to 25 s.", "Together these used 23 vCPU-minutes."]}}